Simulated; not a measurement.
{"formula": "HfO2", "space_group": "P4_2/nmc", "property": "point defect", "of": {"defect": "interstitial P"}, "method": {"name": "HSE06 supercell at one k-point, with the atoms relaxed from where r²SCAN left them after a search in PBEsol, and corrected for its size", "program": "VASP 6.6.1, with our DFT code for the band gap and the permittivities, and pydefect 0.10.1 for the correction", "known_error": "This sort of defect wasn't checked systematically, but donors' levels deeper than 0.1 eV were 0.3 eV from measured ones on average, and anion vacancies' 0.5 eV; those tests had no relaxation in the hybrid. This method failed a later check on impurities of many sorts, though it would have passed without the cases in Ge. It missed 11 of 52 measured levels, and we allowed at most a fifth. With each missed one put at a band edge, it was off by 17% of the gap on average, and a guess of mid-gap by 24%. That leaves out 54 more, which it hadn't settled or hadn't been run for. Of the 33 in hosts other than Ge it missed 2, and was off by 9%, against that guess's 24%."}, "notes": ["Charges from +5 to −3 were calculated, in a supercell of 60 atoms whose images lie 9.5 Å apart. There, at one mean-value k-point, away from Γ, VASP relaxed 29 defect structures with PBEsol, and then, with r²SCAN, the best at each charge that the defect held. A relaxation stops, often at its first step in the second functional, once it is predicted to gain under 4 meV more in the first or 8 meV in the second, and that gain is counted. One that runs out of steps may have up to 50 meV left. The size correction (after Kumagai and Oba) uses a static permittivity of 17 to 174 by axis.", "Each charge's spin was chosen at a k-point that splits degenerate levels, and in PBEsol unless another came close there, so a higher one may be the true one. Only its likeliest places were calculated, so a lower one may have been missed. Only the nearest neighbours are listed, so longer bonds may be left out.", "The remaining notes are on the crystal's structure and ground state.", "The gap in r²SCAN is typically 20 to 30% too narrow, by our tests."], "caution": "Some of these results are doubtful; see the notes after them.", "values": {"stable_charges": null, "transition_levels": null}, "structure": {"origin_choice": 2, "cell": {"a": 3.577, "c": 5.203}, "sites": [["Hf", "2a", 0.75, 0.25, 0.75], ["O", "4d", 0.25, 0.25, 0.0539]], "relaxed_in": "r²SCAN", "starting_structure": "a calculated one from the Materials Project"}, "ground_state": {"method": "r²SCAN", "program": "our DFT code", "energy_above_hull_meV_per_atom": 48, "magnetic_order": "none"}, "notes_on_the_results": {"notes": ["The defect's levels aren't settled, since at a charge of +2, +1 and −3 the whole cell rearranged. Started from the same rearrangement, the perfect supercell gains nothing that matters in PBEsol, so the rearrangement is the defect's own, and reaches too far for this cell. The study goes on without counting those runs of the defect, so none of the numbers below is settled. That leaves no calculated state at a charge of −3, though one there may be stable. It may lie far lower, so any formation energy below may be far too high, and any charge beyond those that were calculated is a guess.", "VASP then relaxed the perfect cell and eleven of the defect's structures in HSE06, on the same lattice. The perfect cell's atoms hardly moved. The valence-band top is the perfect cell's highest level, moved by r²SCAN's step from its k-point to the true top, and the gap of 6.4 eV is HSE06's by our DFT code. These values leave out spin–orbit coupling, which hardly changes the ground state's gap.", "As the Fermi level rises through the gap, the defect's charge goes from +5 to +3, then −1, then −2. (+5/+3) lies 3.51 eV above the valence-band top and 2.86 eV below the conduction-band bottom. It takes more than one electron at once (negative U), and there the charge +4 lies 1.82 eV higher. (+3/−1) lies 4.12 eV above the valence-band top and 2.25 eV below the conduction-band bottom. It takes more than one electron at once (negative U), and there the charge +2 lies 1.86 eV higher, +1 lies 0.70 eV higher and 0 lies 0.84 eV higher. (−1/−2) lies 4.72 eV above the valence-band top and 1.64 eV below the conduction-band bottom.", "Counting from the valence-band top, the study from r²SCAN's energies, in the same gap, has (+5/+3) at 3.34 eV; (+3/−1) at 4.00 eV; (−1/−2) at 4.57 eV.", "At a charge of −2, with one unpaired electron and 54% of the atoms' spin on one P and one O, it has 1 O at 2.08 Å and 3 Hf at 2.44 Å, and one O atom has moved 1.1 Å away from it. At a charge of −1, it has 1 O at 1.71 Å, and 2 O atoms have moved 0.7 to 0.9 Å away from it. At a charge of +3, it has 3 O at 1.56 to 1.63 Å, and one Hf atom has moved 1.6 Å away from it. At a charge of +5, it has 6 O at 1.65 to 1.74 Å, and one Hf atom has moved 0.8 Å away from it.", "The defect's own relaxation in HSE06 gained 0.03 eV at +5, 0.02 eV at +4, 0.02 eV at +3, 0.02 eV at +2, 0.02 eV at +1, 0.02 eV at 0, 0.02 eV at −1 and 0.02 eV at −2.", "At a charge of −2 the defect can capture a hole from the valence-band top, which frees 4.72 eV. Its luminescence isn't settled, since its levels aren't, so these numbers are only for information. The atoms then move, by 4.3 amu^½ Å in mass-weighted distance, and give 1.66 eV to phonons, so the emission peaks at 3.07 eV. Of that relaxation, 0.43 eV is the correction for the cell's size, mostly for the ions' polarisation beyond it. The motion and its forces are only those within the cell. By the forces that set off that motion, the phonons' mean energy is 53 meV, and so the Huang–Rhys factor is 31. That makes the band 0.70 eV wide at half its height in the cold, and 0.79 eV at 300 K. The two states' parabolas cross 1.4 eV up, which is the classical barrier to capture without light. Any error in HSE06's gap passes into these energies.", "At a charge of +3, +2, +1, −1 and −3 at least one starting structure didn't settle, or rearranged the whole cell, and is left out. At a charge of +5 the correction for the cell's size is 2.0 eV. It takes the charge as a point, and hasn't been tested here at so high a charge, so what rests on that state is less sure than usual. Not every starting structure settled in the search for a distortion that traps an electron at a charge of +3, so a lower state at a charge of +2 may have been missed.", "These further numbers aren't settled. States at a charge of +2, +1 and −3 aren't counted, since the whole cell rearranged before the hybrid's own relaxation. If they are counted, then by HSE06's own states, at +5, +4, +3, +2, +1, 0, −1, −2 and −3, (+3/−3) lies 2.26 eV below the conduction-band bottom, the uncounted state at a charge of +2 misses being stable by 0.98 eV and the uncounted state at a charge of +1 misses being stable by 0.24 eV.", "No functional gave this defect settled charges or levels, so there are none to compare.", "The remaining notes are on the crystal's structure and ground state.", "The crystal lies 48 meV per atom above another structure of this formula, a measured one (COD 1528988) in space group P2_1/c."]}, "run_times": {"this_property": ["Our DFT code, r²SCAN single point (6 atoms, 150 k-points): 5 s on 4 vCPUs (AMD EPYC).", "Our DFT code, HSE06 single point with band energies (6 atoms, 72 k-points, bands at 3 k-points): 16 s on 16 vCPUs (AMD EPYC).", "Our DFT code, r²SCAN single point with band energies (6 atoms, 256 k-points, bands at 4 k-points): 7 s on 4 vCPUs (AMD EPYC).", "Our DFT code, r²SCAN DFPT Γ-point phonons, permittivity and Born charges with their ground state (6 atoms, 150 k-points, further k-points of its own for the field's response): 28 s on 4 vCPUs (AMD EPYC).", "pydefect, finite-size charge corrections, 57 runs: 2 to 3 s each on 4 vCPUs, summing to 2.4 min.", "Its runs, timed or not, include those on the perfect crystal, and the semilocal search for the defect's structures."]}}